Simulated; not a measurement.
{"formula": "ScNiSb", "space_group": "F-43m", "property": "point defect", "of": {"defect": "N on Sb's site"}, "method": {"name": "HSE06 supercell at one k-point, with the atoms held where r²SCAN left them after a search in PBEsol, and corrected for its size", "program": "VASP 6.6.1, with our DFT code for the band gap and the permittivities, our DFT code for the step to the valence-band top, and pydefect 0.10.1 for the correction", "known_error": "This sort of defect wasn't checked systematically, but donors' levels deeper than 0.1 eV were 0.3 eV from measured ones on average, and anion vacancies' 0.5 eV. Any check of this hybrid's levels against measurement, here or in the notes, used r²SCAN's step from the supercell's highest filled level to the valence-band top. None was repeated with the hybrid's own step, which is used here. That step is calculated in our DFT code, and is taken to be the same in VASP."}, "notes": ["An electron that might trap itself beside it wasn't sought. Only the nearest neighbours are listed, so longer bonds may be left out."], "caution": "Some of these results are doubtful; see the notes after them.", "values": {"host_band_gap_eV": 0.39, "stable_charges": [0, -1], "further_charges_may_be_stable": true, "transition_levels": [{"charges": "0/-1", "above_valence_band_eV": 0.07, "below_conduction_band_eV": 0.32}]}, "structure": {"cell": {"a": 6.077}, "sites": [["Sc", "4a", 0, 0, 0], ["Ni", "4c", 0.25, 0.25, 0.25], ["Sb", "4b", 0.5, 0.5, 0.5]], "relaxed_in": "r²SCAN", "starting_structure": "a calculated one from the Materials Project"}, "ground_state": {"method": "r²SCAN", "program": "our DFT code", "energy_above_hull_meV_per_atom": 0, "magnetic_order": "none"}, "notes_on_the_results": {"notes": ["Charges from +2 to −2 were calculated, in a supercell of 48 atoms whose images lie 10.5 Å apart. There, at one mean-value k-point, away from Γ, VASP relaxed 19 defect structures with PBEsol, and then, with r²SCAN, the best at each charge that the defect held. A relaxation stops, often at its first step in the second functional, once it is predicted to gain under 4 meV more in the first or 8 meV in the second, and that gain is counted. One that runs out of steps may have up to 50 meV left. The size correction (after Kumagai and Oba) uses a static permittivity of 21.", "VASP then ran HSE06 on three of the defect's structures and on the perfect cell, with the atoms held. Those are the states that were stable in r²SCAN or might become so, and the hybrid hasn't tested any other charge. The valence-band top is the perfect cell's highest level, moved by HSE06's own step from its k-point to the true top, and the gap of 0.4 eV is HSE06's by our DFT code. These values leave out spin–orbit coupling, which narrows the ground state's gap by 0.03 eV. The step from the perfect cell's highest filled level to the valence-band top is 0.60 eV, by two HSE06 runs in our DFT code on r²SCAN's structures: the perfect supercell at its one k-point, and the crystal's own cell on a k-mesh. Having only one k-point shifts that level, usually downwards through the exact exchange, and counting the step from it cancels that error.", "A charge of −2 isn't counted, since its last carriers may belong to the host, and stay near the defect only in so small a cell. But it may be a real state of the defect.", "As the Fermi level rises through the gap, the defect's charge seems to go from 0 to −1, then −2. (0/−1) lies 0.07 eV above the valence-band top and 0.32 eV below the conduction-band bottom. (−1/−2) isn't settled, and came out 0.35 eV above the valence-band top and 0.04 eV below the conduction-band bottom. No positive state was found to be stable in the gap.", "Counting from the valence-band top, the study from r²SCAN's energies, in the same gap, has (0/−1) at 0.02 eV.", "At a charge of 0, it has 3 Sc at 2.18 Å and 3 Ni at 2.54 to 2.80 Å, where Sb had 4 Ni at 2.63 Å and 6 Sc at 3.04 Å (of which 3 Sc are now 3.71 to 3.82 Å away and 1 Ni is now 3.85 Å away), and lies 1.0 Å off the site. At a charge of −1, with one unpaired electron and 66% of the atoms' spin on four Sc and one N, it has 1 Ni at 2.02 Å and 3 Sc at 2.08 to 2.15 Å, where Sb had 4 Ni at 2.63 Å and 6 Sc at 3.04 Å (of which 3 Sc are now 3.47 to 3.99 Å away and 3 Ni are now 3.03 to 3.92 Å away), and lies 1.2 Å off the site, and one Sc atom has moved 0.9 Å towards the defect's site. At a charge of −2, it has 1 Ni at 1.97 Å and 3 Sc at 2.02 to 2.12 Å, where Sb had 4 Ni at 2.63 Å and 6 Sc at 3.04 Å (of which 3 Sc are now 3.42 to 4.07 Å away and 3 Ni are now 3.10 to 3.95 Å away), and lies 1.3 Å off the site, and one Sc atom has moved 1.1 Å towards the defect's site.", "That near the conduction-band bottom, and at so high a charge, (−1/−2) may not lie in the gap at all, given the error of the correction for the cell's size.", "The remaining notes are on the crystal's structure and ground state.", "Without spin–orbit coupling, a narrow gap in r²SCAN of a compound of Sb, Te, Hg or Tl can be too wide as well as too narrow."]}, "run_times": {"this_property": ["Our DFT code, r²SCAN single point (3 atoms, 6×6×6 k-mesh): 3 s on 4 vCPUs (Intel Xeon Platinum 8488C).", "Our DFT code, HSE06 single point with band energies (3 atoms, 7×7×7 k-mesh, bands at 2 k-points): 16 s on 16 vCPUs (AMD EPYC).", "Our DFT code, r²SCAN single point with band energies (3 atoms, 7×7×7 k-mesh, bands at 4 k-points): 9 s on 4 vCPUs (AMD EPYC).", "Our DFT code, r²SCAN DFPT Γ-point phonons, permittivity and Born charges with their ground state (3 atoms, 7×7×7 k-mesh, further k-points of its own for the field's response): 14 s on 4 vCPUs (AMD EPYC).", "pydefect, finite-size charge corrections, 21 runs: 2 to 3 s each on 4 vCPUs, summing to 44 s.", "Our DFT code, HSE06 single point of the perfect supercell for the step to the valence-band top (48 atoms, 1 k-point): 37 s on 16 vCPUs (Intel Xeon).", "Our DFT code, HSE06 single point with band edges for the step to the valence-band top (3 atoms, 392 k-points): 22 s on 16 vCPUs (Intel Xeon).", "Its runs, timed or not, include those on the perfect crystal, and the semilocal search for the defect's structures."]}}